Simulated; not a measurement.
{"formula": "LaPu2O6", "space_group": "Cm", "property": "magnetic ground state among collinear orders", "method": {"name": "r²SCAN+U (U = 1 eV on Pu)", "program": "dft", "known_error": "Our tests don't give its error for the magnetic order of a compound of Np or Pu, and it can choose the wrong order, or give one to a crystal that really has none."}, "notes": ["The moments are spins alone, and a site's is that within a sphere whose radius is about 0.4 of its atom's shortest bond.", "A label such as Pu2 counts that element's sites, in the structure's order.", "The values with spin–orbit coupling rest on a further run, with no atom moved and the spins started along c. All the others leave it out. A small change in an actinide's spin doesn't show that the coupling matters little.", "The moments on plutonium are the spins alone, without the orbital moment, which opposes the spin and is usually as large or larger. The real moments on plutonium, and their order, may be quite different, or they may vanish.", "With spin–orbit coupling a gap in r²SCAN+U is usually too narrow, so it needn't be nearer the real one than the gap without.", "With a U, an order of the f orbitals can distort a crystal far more than it really does."], "caution": "Some of these results are doubtful; see the notes after them.", "values": {"magnetic_order": "ferromagnetic", "kind_of_order_is_decided_in_this_method": true, "net_moment_μB_per_formula_unit": 7.0, "magnetisation_T": 0.66, "site_moments_μB": {"Pu2": 2.96, "Pu1": 3.57, "O4": -0.13, "O3": -0.04, "O6": -0.05, "O2": -0.06, "O5": -0.13, "O1": -0.05}, "with_spin_orbit": {"sizes_of_spin_moments_μB": {"Pu": {"from": 2.79, "to": 3.41}}, "net_spin_moment_μB_per_formula_unit": 6.72}, "without_it_on_the_same_k_points": {"sizes_of_spin_moments_μB": {"Pu": {"from": 2.96, "to": 3.57}}, "net_spin_moment_μB_per_formula_unit": 7.0}, "list_of_orders_from_another_structure_or_filling": [{"order": "parallel spins", "energy_meV_per_magnetic_atom": 0}, {"order": "spins opposed in none of the Pu–Pu pairs at 3.82 Å, 1/4 at 3.84 Å and 1/4 at 3.87 Å", "energy_meV_per_magnetic_atom": 11.5}, {"order": "spins opposed in none of the Pu–Pu pairs at 3.82 Å, none at 3.84 Å and all at 3.87 Å", "energy_meV_per_magnetic_atom": 14.7}, {"order": "spins opposed in none of the Pu–Pu pairs at 3.82 Å, half at 3.84 Å and half at 3.87 Å", "energy_meV_per_magnetic_atom": 24}, {"order": "spins opposed in all of the Pu–Pu pairs at 3.82 Å, none at 3.84 Å and none at 3.87 Å", "energy_meV_per_magnetic_atom": 29}]}, "structure": {"cell": {"a": 12.471, "b": 3.907, "c": 5.505, "beta": 113.83}, "sites": [["La", "2a", 0, 0, 0], ["Pu", "2a", 0.3289, 0, 0.3194], ["Pu", "2a", 0.6654, 0, 0.6591], ["O", "2a", 0.1694, 0, 0.4219], ["O", "2a", 0.1765, 0, 0.8956], ["O", "2a", 0.4987, 0, 0.255], ["O", "2a", 0.5103, 0, 0.7256], ["O", "2a", 0.8197, 0, 0.5754], ["O", "2a", 0.8207, 0, 0.0888]], "relaxed_in": "r²SCAN+U (U = 1 eV on Pu)", "starting_structure": "a calculated one, made by putting other elements into a structure from the Materials Project or the Crystallography Open Database and relaxing it with the learned potential PET-OMat"}, "ground_state": {"method": "r²SCAN+U", "program": "dft", "energy_above_hull_meV_per_atom": 35}, "notes_on_the_results": {"notes": ["By their coarse meshes of k-points, the list's energies can be several meV off.", "The runs in the list of orders had another structure, spin state or filling of the orbitals than the ground state, so their energies don't measure the coupling of its spins.", "The crystal's relaxation began in space group Immm with 9 atoms in the primitive cell, and didn't keep that symmetry.", "This is the lowest state found from 13 collinear starts. The list's distances and energies, per Pu, are from rougher runs with fewer k-points, on the structure to which parallel spins first relaxed. With the two compared states relaxed and with the full k-points, the best other state of short period (spins opposed in all of the pairs at 3.82 Å, all at 3.84 Å and all at 3.87 Å) lies 29 meV per Pu higher. An order that turns over less often, as with two layers up and two down, or unevenly, as with one spin in four, lies closer to parallel spins, at +11.5 meV per Pu in the rougher runs, but isn't counted as the best other state. The list leaves out further states, from +25 up. In the list, the states at 0, +14.7, +24 and +29 are metals.", "Parallel spins gain 36 meV per Pu by a distortion that changes the crystal's symmetry, to which an opposed order led, and the comparison allows for that. Much of that gain may come from another filling of the f orbitals, and not from the atoms' moves.", "The electrons with a U may settle in several states, and this is the lowest that a search found in this cell. The orbitals with a U have less symmetry than the starting structure, and the atoms were free to follow."]}}